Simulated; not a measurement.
{"material": "amorphous Si₀.₆Zn₀.₄O₁.₆ on 4H-SiC", "family": "amorphous insulators on GaN and silicon carbide", "design": {"channel": "4H-SiC", "host": "Si", "guest": "Zn", "share": 0.4, "nitrogen": 0}, "what": "band alignment of amorphous Si₀.₆Zn₀.₄O₁.₆ on 4H-SiC(0001)", "method": "The line-up is the mean of 10 stacks in r²SCAN, and the insulator's edges are the median of 6 vibrating cells in dielectric-dependent PBE0. All were quenched with the learned potential PET-MAD. The channel's edges are HSE06's, with spin–orbit coupling. The code is our DFT code, but for the channel's lattice and spin–orbit shift and the permittivity, which are VASP's. The interfaces are abrupt, with no interlayer. A stack has a gap if r²SCAN gives it over 0.3 eV at its one k-point. The others are averaged in, and the barriers are unsound if they are the majority. The optical permittivity is from r²SCAN in VASP.", "check_against_measurements": {"summary": "Barriers for holes were compared with 18 photoemission values from three groups, mostly of simple oxides on GaN. A change of insulator within one group's values was 0.63 eV off, against 1.03 eV for predicting no change, but among the metal oxides alone it was hardly better than predicting no change. Barriers for electrons failed the same check (1.6 eV off, no better than no change), and oxynitrides, the interface's own dipole and the other properties are unchecked.", "properties": {"barrier for holes": {"bar": "missed, with an error in a change of 0.63 eV, where 0.5 was allowed and predicting no change gives 1.03", "least_change_taken_as_resolved": "0.65 eV"}}, "failed": {"barrier for electrons": "an error in a change of 1.63 eV, against a bar of 0.50 and 1.60 for predicting no change"}}, "known_limit": "Against 12 measured cases on GaN and SiC, ten of this method's conduction edges were within about 0.8 eV, as often high as low. MgO's was about 3 eV too low, and that of an oxide of Al and Ti 1.5 eV too high. So a change in the barrier for electrons between insulators was no better than predicting none.", "caveats": ["By our own rule, a cell is partly crystallised if its cations' strongest Bragg peak is over half a perfect crystal's. Glassy ones have 0.15 to 0.4 of it, and some lie between.", "The hybrid's gaps of these glasses can miss those of real films by about 2 eV either way. Silica's is 9.9 eV against a measured 8.9 (Afanas'ev and Stesmans, 2000), and MgO's barriers on GaN are 2.3 eV for holes and 0.1 for electrons, against a measured 1.2 and 2.8 (Supardan and colleagues, 2019)."], "against_photoemission": "This very pair wasn't compared. In the check's SiO₂ on 4H-SiC, the insulator's conduction edge over the channel's valence edge is 0.13 eV above one group's measured value, and the barrier for holes is 0.88 eV above one group's measured value. This design may miss by another amount.", "percent_of_stacks_with_a_gap": 100.0, "channel_gap_ev": 3.137, "values": {"electron_barrier_ev": 1.007, "hole_barrier_ev": 2.873, "insulator_gap_ev": 7.017, "density_g_cm3": 3.033, "optical_permittivity": 2.444}, "standard_errors_of_sampling": {"electron_barrier_ev": 0.165, "hole_barrier_ev": 0.168, "insulator_gap_ev": 0.053, "density_g_cm3": 0.031, "optical_permittivity": 0.019}, "partly_crystallised_but_counted_with_the_rest": {"stacks": "0 of 10", "cells_of_the_glass": "0 of 6"}, "definitions": "The barrier for holes is the channel's valence edge less the insulator's, and that for electrons is the insulator's conduction edge less the channel's. By our own rule, the glass's valence edge passes over one filled level for every 20 anions, which in oxides usually puts it 0.2 to 0.7 eV under the highest, and with nitrogen can put it further. Its conduction edge passes over up to as many empty levels that are spread over fewer than ten atoms.", "run_times": ["r²SCAN and HSE06 on the channel's crystal in our DFT code (8 atoms): 8 s on 16 vCPUs (Intel Xeon).", "melt, quench and vibrations of the glass with PET-MAD, 6 runs (122 atoms): 2,697 to 2,878 s each on 4 vCPUs (AMD EPYC).", "r²SCAN relaxation of the glass in our DFT code, 6 runs (122 atoms): 126 to 571 s each on 16 vCPUs (AMD EPYC).", "levels of the glass in our DFT code, once with HSE06 and twice with dielectric-dependent PBE0, 6 runs (122 atoms): 327 to 567 s each on 16 vCPUs (AMD EPYC, Intel Xeon).", "melt and quench of the insulator on the channel with PET-MAD, 10 runs (297 atoms): 1,307 to 3,585 s each on 16 vCPUs (AMD EPYC).", "r²SCAN relaxation of the stack in our DFT code, 10 runs (393 atoms): 208 to 593 s each on 16 vCPUs (Intel Xeon)."]}